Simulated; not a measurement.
{"formula": "MgCo2NiC", "space_group": "P4/mmm", "property": "magnetic ground state among collinear orders", "method": {"name": "r²SCAN", "program": "dft", "known_error": "On metals of V to Ni other than oxides and halides in our tests, it told rightly whether a magnet has a net moment or is an antiferromagnet in 82 of 96, made strong magnets' net moments 14% too large on average, and gave moments to 13 of 22 that have no magnetic order. Its competing phases and elements may have used any of our builds. Put on one zero, their energies agreed within 0.13 meV per atom in nine of ten, but about one magnetic run in fifty ended in another state."}, "notes": ["The moments are spins alone, and a site's is that within a sphere whose radius is about 0.4 of its atom's shortest bond.", "r²SCAN puts the magnetic metals Cr, Fe and Co too low in energy beside many of their compounds, so one that has been made can seem unstable, most of all where that element is among its competing phases.", "Plain r²SCAN's moments in the antiferromagnetic metals that we tested were about right where the measured ones are large, but 1 to 2 μB too high where those are about 2 μB or less. Plain r²SCAN also gives moments, small or large, to many metals that have no magnetic order."], "caution": "Some of these results are doubtful; see the notes after them.", "values": {"magnetic_order": "antiferromagnetic", "kind_of_order_is_decided_in_this_method": true, "net_moment_μB_per_formula_unit": 0.0, "site_moments_μB": {"Co": [1.35, -1.35]}, "list_of_orders": [{"order": "the ground state's order (spins opposed in all of the Co–Co pairs at 2.69 Å, none at 3.78 Å and none of the other Co–Co pairs at 3.80 Å)", "energy_meV_per_magnetic_atom": -27}, {"order": "parallel spins", "energy_meV_per_magnetic_atom": 0}, {"order": "spins opposed in half of the Co–Co pairs at 2.69 Å, none at 3.78 Å and all of the other Co–Co pairs at 3.80 Å", "energy_meV_per_magnetic_atom": 3.3}]}, "structure": {"cell": {"a": 3.786, "c": 3.8}, "sites": [["Mg", "1a", 0, 0, 0], ["Co", "2e", 0, 0.5, 0.5], ["Ni", "1c", 0.5, 0.5, 0], ["C", "1d", 0.5, 0.5, 0.5]], "relaxed_in": "r²SCAN", "starting_structure": "a calculated one from the Alexandria database"}, "ground_state": {"method": "r²SCAN", "program": "dft", "energy_above_hull_meV_per_atom": 37}, "notes_on_the_results": {"notes": ["By their coarse meshes of k-points, the list's energies can be several meV off.", "Spins are opposed in all of the Co–Co pairs at 2.68 Å and in none at 3.79 Å. The spins form alternating (100) layers, 1.9 Å apart.", "This is the lowest state found from ten collinear starts. The list's distances and energies, per Co, are from rougher runs with fewer k-points, on the structure relaxed from parallel spins. With the two compared states relaxed and with the full k-points, this state lies 27 meV per Co below parallel spins. The list leaves out further states, from +12.8 up."]}}